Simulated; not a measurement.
{"formula": "SrPbO2", "space_group": "P2_1/m", "property": "band gap", "method": {"name": "HSE06, without phonons or spin–orbit coupling, but for the values that name the coupling", "program": "dft", "known_error": "In our tests on 150 semiconductors to which it gave 1 to 4 eV, HSE06 missed the measured gap by 0.3 eV on average, and was up to about 1 eV too narrow in ionic ones."}, "notes": ["HSE06's band edges were sought on its k-mesh, at points where the ground state's bands lie at or near their edges, and where its own levels pointed to a narrower gap. So a place that symmetry doesn't fix is usually taken from those bands, and is only rough.", "The change that spin–orbit coupling makes to the gap is from HSE06 made self-consistent with it.", "In our tests on 16 gaps under 4 eV, HSE06 with the coupling was 0.2 eV narrower than measured on average, and it can be 1 eV narrower in an ionic crystal.", "Coordinates of k are in the reciprocal axes of the conventional cell."], "structure": {"cell": {"a": 6.518, "b": 3.527, "c": 6.856, "beta": 102.48}, "sites": [["Sr", "2e", 0.2454, 0.25, 0.4306], ["Pb", "2e", 0.7564, 0.25, 0.1123], ["O", "2e", 0.0419, 0.25, 0.7265], ["O", "2e", 0.5884, 0.25, 0.3459]], "relaxed_in": "r²SCAN+rVV10", "starting_structure": "a calculated one from the Alexandria database"}, "values": {"band_gap_eV": 3.18, "gap_type": "indirect", "valence_top_at": "near k = (0.46, 0.02, −0.08)", "conduction_bottom_at": "Γ", "least_direct_gap_eV": 3.43, "least_direct_gap_at": "zone-boundary point k = (0, 0, 0.5)", "band_gap_with_spin_orbit_eV": 3.13, "least_direct_gap_with_spin_orbit_eV": 3.38}, "ground_state": {"method": "r²SCAN+rVV10", "program": "dft", "energy_above_hull_meV_per_atom": 28, "band_gap_eV": 2.52, "band_gap_with_spin_orbit_eV": 2.46, "magnetic_order": "none"}, "run_times": {"this_property": ["HSE06 single point with band energies, 2 runs (8 atoms): 8 s (30 k-points, bands at 1 k-point) and 15 s (72 k-points, bands at 8 k-points) on 16 vCPUs (AMD EPYC).", "HSE06+SOC single point with band energies (8 atoms, 30 k-points, bands at 1 k-point): 40 s on 16 vCPUs (AMD EPYC).", "Together these used 17 vCPU-minutes."]}}